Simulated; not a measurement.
{"material": "TiB₂ on GaN(000-1)", "family": "contacts to nitride semiconductors", "design": {"semiconductor": "GaN", "face": "(000-1)", "contact": "TiB2"}, "name": "TiB₂ on GaN(000-1)", "semiconductor": "GaN", "semiconductor_face": "(000-1)", "contact": "TiB2", "contact_structure": "AlB₂ type", "contact_space_group": "P6/mmm", "spin": "none, so any magnetic order is left out", "terminating_element": null, "segregated_element": null, "method": "Periodic cells of alternating semiconductor and contact, each with two interfaces and its own orientation of the contact, which takes the strain. The learned potential PET-MAD chose each cell's endings and arrangement. Our DFT code then relaxed all but the semiconductor's middle in r²SCAN (PAW, 480 eV). A barrier joins r²SCAN's Fermi level to the bulk's HSE06 band edges through the electrostatic potential in that middle, with spin–orbit coupling in the valence edge. It is the named face's, and the interface energy is the mean of that face's and the opposite one's. The interface energy is against the bulk semiconductor and the strained contact, whose strain energy is the learned potential's, at the chemical potentials given, which are in the middle of any range that is left free, and against the pure element for any added atoms. That with no reservoir has each cell at the potentials that favour it least, of those that the two crystals allow. A relaxation has settled once its forces are under 0.12 eV/Å and the next step promises under 0.03 eV, or once they are under 0.35 eV/Å and two steps have gained under 0.03 eV.", "check_against_measurements": {"summary": "This method failed its comparison with measurements on such contacts. Against published electron barriers of 13 contacts on GaN and AlN, it was 1.16 eV off (root mean square), though studies of n-type and p-type layers differ by more than that among themselves. Within one study, the difference between two contacts was 1.00 eV off, which is worse than the 0.42 eV of predicting none. AlGaN₂, BN, most compounds and interface energies are unchecked. That comparison came before the search was made to favour stoichiometric faces, and a rerun of most of its cases was still worse than predicting none. The calculated gaps of GaN and AlN are 3.15 and 5.61 eV, against a measured 3.43 (Liu et al., MRS Proceedings) and 6.02 (Physical Review B 82, 075208, 2010). So these values are this method's, and aren't known to be a real contact's.", "properties": {}}, "notes": ["on this polar face the barrier is rough, as the potential's slope in the semiconductor's middle is followed in a straight line to the face", "every interface is clean and at 0 K; the search lets the outer 3 to 4 Å of each crystal mix, which for a reactive metal can take up most or all of the contact, as that may be only 11 Å thick", "the search is short and can miss the lowest arrangement, and the barriers have no image lowering or band bending", "the k-mesh is shifted to leave out the zone's centre, so states at a band's very edge aren't sampled; a negative barrier means that the Fermi level lies in the band, and its size is rough", "VASP supplied the band edges' small steps from the k-mesh to the true extrema, and the spin–orbit shift", "in choosing the cells, any more or less N than a stoichiometric face has was priced at whichever end of the semiconductor's range of chemical potentials favours it least", "the search could add or remove outer atoms, so the element that meets the contact needn't be the one that usually ends this face"], "caution": "Some of these results are doubtful; see the notes after them.", "electron_barrier_eV": 0.2, "hole_barrier_eV": 2.95, "hse06_band_gap_eV": 3.15, "interface_energy_J_per_m2": 1.96, "interface_energy_with_no_reservoir_J_per_m2": 3.94, "values_are": "means over the cells", "cells_without_a_result": 0, "barrier_standard_error_eV": 0.3, "barrier_standard_error_is": "from these cells' scatter", "chemical_potentials_against_the_elements_eV": {"Ga": -0.65, "N": -0.65, "Ti": -1.68, "B": -0.84}, "cells": [{"contact_face": "(0001)", "contact_strains_percent": [5.4, 5.4], "area_angstrom2": 26.4, "formula": "B24Ga24N27Ti16", "electron_barrier_eV": 0.49, "hole_barrier_eV": 2.67, "interface_energy_J_per_m2": 1.5, "rough_electron_barrier_at_the_opposite_face_eV": -0.88, "k_mesh": [6, 6, 1], "largest_force_eV_per_angstrom": 0.1, "relaxation_settled": true, "thickest_mixed_layer_angstrom": 0.6, "contact_atoms": 40, "contact_atoms_over_3.6_angstrom_from_the_semiconductors": 27, "structure_from_the_learned_potential": {"lattice_angstrom": [[4.783, 2.761, 0.0], [-4.783, 2.761, 0.0], [0.011, -1.824, 36.724]], "species": ["Ti", "Ti", "Ti", "B", "B", "B", "B", "B", "B", "Ti", "Ti", "Ti", "N", "N", "N", "Ti", "Ga", "Ga", "N", "N", "N", "Ga", "Ga", "Ga", "Ga", "N", "N", "N", "Ga", "Ga", "Ga", "N", "N", "N", "Ga", "Ga", "Ga", "N", "N", "N", "Ga", "Ga", "Ga", "N", "N", "N", "Ga", "Ga", "Ga", "N", "N", "N", "Ga", "Ga", "Ga", "N", "N", "N", "Ga", "Ga", "Ga", "N", "N", "N", "Ti", "Ti", "Ti", "B", "B", "B", "B", "B", "B", "Ti", "Ti", "Ti", "B", "B", "B", "B", "B", "B", "Ti", "Ti", "Ti", "B", "B", "B", "B", "B", "B"], "cartesian_positions_angstrom": [[0.002, -0.004, -14.548], [1.595, 2.758, -14.548], [-1.593, 2.757, -14.548], [-1.593, 0.911, -12.976], [1.6, 0.92, -12.976], [-0.004, 3.681, -12.975], [3.191, 1.836, -12.943], [0.002, 1.836, -12.941], [-3.186, 1.836, -12.941], [1.507, 2.809, -11.357], [0.095, 0.048, -11.356], [-1.591, 2.654, -11.357], [-1.593, 0.887, -10.104], [-0.024, 3.693, -10.104], [1.624, 0.933, -10.105], [3.192, 1.838, -9.509], [-3.347, 3.587, -8.101], [0.159, 3.586, -8.099], [-0.089, 5.469, -7.495], [1.683, 2.708, -7.495], [-1.595, 2.861, -7.493], [-1.595, 1.103, -8.102], [-1.593, 2.784, -5.482], [-0.018, -0.012, -5.483], [1.615, 2.749, -5.482], [-3.201, 3.673, -4.906], [3.189, 3.696, -4.906], [0.014, 3.674, -4.906], [-3.188, 3.682, -2.917], [3.188, 3.682, -2.917], [0.0, 3.682, -2.917], [-1.594, 2.761, -2.277], [0.0, 0.0, -2.277], [1.594, 2.761, -2.277], [-1.594, 2.761, -0.32], [0.0, 0.0, -0.32], [1.594, 2.761, -0.32], [-3.188, 3.682, 0.32], [3.188, 3.682, 0.32], [0.0, 3.682, 0.32], [-3.188, 3.682, 2.277], [3.188, 3.682, 2.277], [0.0, 3.682, 2.277], [-1.594, 2.761, 2.917], [0.0, 0.0, 2.917], [1.594, 2.761, 2.917], [-1.593, 2.764, 4.861], [0.001, 0.003, 4.861], [1.595, 2.764, 4.861], [-3.188, 3.684, 5.513], [3.189, 3.684, 5.513], [0.0, 3.684, 5.513], [-3.188, 3.685, 7.45], [0.0, 3.686, 7.45], [-1.594, 0.924, 7.45], [-0.0, 0.003, 8.109], [1.594, 2.764, 8.109], [-1.594, 2.765, 8.109], [1.597, 2.765, 10.032], [-4.78, 2.765, 10.032], [-1.592, 2.765, 10.032], [-3.186, 3.686, 10.68], [-1.592, 0.924, 10.68], [0.002, 3.685, 10.68], [1.602, 0.932, 12.662], [0.008, 3.693, 12.662], [-1.586, 0.932, 12.662], [0.009, 1.853, 14.167], [-3.18, 1.853, 14.167], [3.197, 1.853, 14.167], [1.603, 2.773, 14.171], [0.009, 0.011, 14.171], [-1.586, 2.773, 14.171], [1.603, 0.932, 15.784], [-1.585, 0.932, 15.784], [0.009, 3.694, 15.784], [-3.179, 1.853, 17.377], [3.198, 1.853, 17.377], [0.009, 1.853, 17.377], [0.01, 0.011, 17.379], [1.604, 2.772, 17.379], [-1.585, 2.772, 17.379], [1.605, 0.933, 18.974], [-1.583, 0.933, 18.974], [0.011, 3.694, 18.974], [-3.178, 1.853, 20.57], [3.199, 1.853, 20.57], [0.011, 1.853, 20.57], [0.011, 0.012, 20.576], [1.605, 2.773, 20.576], [-1.583, 2.773, 20.578]]}, "structure_relaxed_in_r2scan": {"lattice_angstrom": [[4.783, 2.761, 0.0], [-4.783, 2.761, 0.0], [0.008, -1.831, 36.59]], "species": ["Ti", "Ti", "Ti", "B", "B", "B", "B", "B", "B", "Ti", "Ti", "Ti", "N", "N", "N", "Ti", "Ga", "Ga", "N", "N", "N", "Ga", "Ga", "Ga", "Ga", "N", "N", "N", "Ga", "Ga", "Ga", "N", "N", "N", "Ga", "Ga", "Ga", "N", "N", "N", "Ga", "Ga", "Ga", "N", "N", "N", "Ga", "Ga", "Ga", "N", "N", "N", "Ga", "Ga", "Ga", "N", "N", "N", "Ga", "Ga", "Ga", "N", "N", "N", "Ti", "Ti", "Ti", "B", "B", "B", "B", "B", "B", "Ti", "Ti", "Ti", "B", "B", "B", "B", "B", "B", "Ti", "Ti", "Ti", "B", "B", "B", "B", "B", "B"], "cartesian_positions_angstrom": [[0.001, 0.001, -14.508], [1.596, 2.763, -14.508], [-1.593, 2.755, -14.508], [-1.593, 0.911, -12.954], [1.602, 0.924, -12.953], [-0.006, 3.685, -12.954], [3.19, 1.842, -12.899], [0.001, 1.84, -12.928], [-3.187, 1.84, -12.928], [1.493, 2.816, -11.354], [0.104, 0.055, -11.353], [-1.593, 2.65, -11.351], [-1.593, 0.905, -10.106], [-0.011, 3.689, -10.106], [1.607, 0.927, -10.106], [3.189, 1.842, -9.539], [-3.355, 3.585, -8.138], [0.168, 3.585, -8.138], [-0.089, 5.47, -7.486], [1.684, 2.709, -7.487], [-1.594, 2.864, -7.487], [-1.593, 1.113, -8.138], [-1.594, 2.782, -5.513], [-0.018, -0.011, -5.513], [1.613, 2.75, -5.513], [-3.199, 3.675, -4.884], [3.189, 3.694, -4.884], [0.011, 3.675, -4.884], [-3.188, 3.682, -2.917], [3.188, 3.682, -2.917], [0.0, 3.682, -2.917], [-1.594, 2.761, -2.277], [0.0, 0.0, -2.277], [1.594, 2.761, -2.277], [-1.594, 2.761, -0.32], [0.0, 0.0, -0.32], [1.594, 2.761, -0.32], [-3.188, 3.682, 0.32], [3.188, 3.682, 0.32], [0.0, 3.682, 0.32], [-3.188, 3.682, 2.277], [3.188, 3.682, 2.277], [0.0, 3.682, 2.277], [-1.594, 2.761, 2.917], [0.0, 0.0, 2.917], [1.594, 2.761, 2.917], [-1.593, 2.763, 4.88], [0.001, 0.002, 4.88], [1.595, 2.763, 4.88], [-3.188, 3.683, 5.512], [3.189, 3.684, 5.512], [0.001, 3.684, 5.512], [-3.186, 3.685, 7.478], [0.002, 3.685, 7.478], [-1.592, 0.924, 7.478], [0.002, 0.003, 8.104], [1.596, 2.765, 8.104], [-1.592, 2.764, 8.104], [1.598, 2.767, 10.075], [-4.779, 2.767, 10.075], [-1.59, 2.767, 10.075], [-3.185, 3.687, 10.684], [-1.59, 0.926, 10.685], [0.004, 3.687, 10.684], [1.602, 0.931, 12.702], [0.006, 3.692, 12.702], [-1.587, 0.929, 12.703], [0.008, 1.852, 14.181], [-3.181, 1.852, 14.181], [3.196, 1.853, 14.182], [1.602, 2.773, 14.177], [0.007, 0.012, 14.177], [-1.587, 2.772, 14.177], [1.603, 0.932, 15.765], [-1.586, 0.933, 15.765], [0.008, 3.694, 15.765], [-3.18, 1.852, 17.348], [3.197, 1.853, 17.348], [0.009, 1.852, 17.348], [0.009, 0.011, 17.345], [1.602, 2.772, 17.345], [-1.586, 2.772, 17.344], [1.602, 0.932, 18.929], [-1.585, 0.932, 18.929], [0.01, 3.694, 18.929], [-3.178, 1.852, 20.506], [3.198, 1.851, 20.506], [0.008, 1.852, 20.506], [0.009, 0.01, 20.504], [1.603, 2.772, 20.504], [-1.585, 2.771, 20.506]]}}, {"contact_face": "(10-11)", "contact_strains_percent": [1.6, -3.4], "area_angstrom2": 61.6, "formula": "B68Ga56N63Ti36", "electron_barrier_eV": 0.53, "hole_barrier_eV": 2.62, "interface_energy_J_per_m2": 2.54, "rough_electron_barrier_at_the_opposite_face_eV": -0.35, "k_mesh": [4, 4, 1], "largest_force_eV_per_angstrom": 0.119, "relaxation_settled": true, "thickest_mixed_layer_angstrom": 1.4, "contact_atoms": 104, "contact_atoms_over_3.6_angstrom_from_the_semiconductors": 56, "structure_from_the_learned_potential": {"lattice_angstrom": [[6.377, 5.523, 0.0], [-7.971, 2.761, 0.0], [-0.084, 2.035, 36.301]], "species": ["B", "B", "B", "B", "B", "Ti", "Ti", "Ti", "Ti", "Ti", "B", "B", "B", "B", "B", "B", "B", "B", "B", "B", "Ti", "Ti", "Ti", "Ti", "Ti", "N", "B", "B", "B", "B", "N", "N", "N", "N", "N", "Ti", "Ga", "Ga", "Ga", "Ga", "N", "N", "N", "N", "N", "Ga", "Ga", "N", "N", "Ga", "Ga", "Ga", "Ga", "Ga", "Ga", "Ga", "Ga", "N", "N", "N", "N", "N", "N", "N", "Ga", "Ga", "Ga", "Ga", "Ga", "Ga", "Ga", "N", "N", "N", "N", "N", "N", "N", "Ga", "Ga", "Ga", "Ga", "Ga", "Ga", "Ga", "N", "N", "N", "N", "N", "N", "N", "Ga", "Ga", "Ga", "Ga", "Ga", "Ga", "Ga", "N", "N", "N", "N", "N", "N", "N", "Ga", "Ga", "Ga", "Ga", "Ga", "Ga", "Ga", "N", "N", "N", "N", "N", "N", "N", "Ga", "Ga", "Ga", "Ga", "Ga", "Ga", "Ga", "N", "N", "N", "N", "N", "N", "N", "Ga", "Ga", "Ga", "Ga", "Ga", "Ga", "Ga", "N", "N", "N", "N", "N", "N", "N", "B", "B", "B", "B", "Ti", "Ti", "Ti", "N", "Ti", "Ti", "B", "B", "B", "B", "B", "B", "B", "B", "B", "B", "Ti", "Ti", "Ti", "Ti", "Ti", "B", "B", "B", "B", "B", "B", "B", "B", "B", "B", "Ti", "Ti", "Ti", "Ti", "Ti", "B", "B", "B", "B", "B", "B", "B", "B", "B", "B", "Ti", "Ti", "Ti", "Ti", "Ti", "B", "B", "B", "B", "B", "B", "B", "B", "B", "B", "Ti", "Ti", "Ti", "Ti", "Ti", "B", "B", "B", "B", "B"], "cartesian_positions_angstrom": [[-5.102, 5.493, -13.73], [3.845, 5.517, -13.724], [-6.058, 2.726, -13.715], [-1.557, 2.756, -13.691], [-0.642, 5.5, -13.674], [-3.835, 3.544, -13.406], [1.588, 6.308, -13.427], [-2.886, 6.281, -13.339], [0.624, 3.523, -13.404], [-0.318, 0.749, -13.312], [2.845, 4.296, -13.068], [-2.551, 1.561, -13.032], [-6.108, 4.279, -13.026], [-1.645, 4.32, -12.969], [-0.7, 7.05, -12.975], [1.772, 4.717, -11.815], [-3.574, 2.013, -11.726], [-2.73, 4.605, -11.564], [-1.763, 7.405, -11.603], [0.912, 1.862, -11.575], [-4.965, 5.424, -11.394], [-5.807, 2.585, -11.387], [4.001, 5.445, -11.346], [-1.364, 2.692, -11.287], [-0.481, 5.481, -11.165], [-3.62, 3.427, -11.148], [0.81, 3.49, -11.104], [1.886, 6.289, -11.064], [-2.765, 6.184, -10.62], [-0.096, 0.677, -10.71], [-6.682, 3.849, -10.155], [3.852, 3.822, -9.917], [-1.345, 1.087, -10.019], [-0.031, 3.831, -9.933], [0.982, 6.531, -9.906], [1.902, 4.663, -9.666], [-1.576, 0.886, -8.168], [-6.455, 3.752, -8.222], [1.453, 6.591, -7.991], [-0.058, 3.666, -8.012], [3.132, 5.552, -7.584], [1.647, 2.808, -7.54], [-4.838, 2.874, -7.489], [-1.593, 2.698, -7.432], [0.011, -0.074, -7.57], [-3.163, 3.649, -7.771], [-1.559, 6.36, -8.408], [-0.037, 5.514, -7.431], [-3.046, 5.474, -7.389], [3.408, 3.619, -7.936], [-4.82, 2.787, -5.457], [-3.14, 5.533, -5.42], [-1.574, 2.724, -5.44], [-0.019, 5.522, -5.487], [0.003, -0.029, -5.583], [1.605, 2.769, -5.516], [3.17, 5.538, -5.529], [-6.408, 3.695, -4.906], [3.198, 3.689, -4.916], [-3.186, 3.668, -4.895], [-1.575, 6.459, -4.86], [-1.592, 0.883, -4.913], [0.009, 3.676, -4.893], [1.586, 6.456, -4.908], [-6.377, 3.682, -2.917], [3.188, 3.682, -2.917], [-3.188, 3.682, -2.917], [-1.594, 6.443, -2.917], [-1.594, 0.92, -2.917], [0.0, 3.682, -2.917], [1.594, 6.443, -2.917], [-4.783, 2.761, -2.277], [-3.188, 5.522, -2.277], [-1.594, 2.761, -2.277], [0.0, 5.522, -2.277], [0.0, 0.0, -2.277], [1.594, 2.761, -2.277], [3.188, 5.522, -2.277], [-4.783, 2.761, -0.32], [-3.188, 5.522, -0.32], [-1.594, 2.761, -0.32], [0.0, 5.522, -0.32], [0.0, 0.0, -0.32], [1.594, 2.761, -0.32], [3.188, 5.522, -0.32], [-6.377, 3.682, 0.32], [3.188, 3.682, 0.32], [-3.188, 3.682, 0.32], [-1.594, 6.443, 0.32], [-1.594, 0.92, 0.32], [0.0, 3.682, 0.32], [1.594, 6.443, 0.32], [-6.377, 3.682, 2.277], [3.188, 3.682, 2.277], [-3.188, 3.682, 2.277], [-1.594, 6.443, 2.277], [-1.594, 0.92, 2.277], [0.0, 3.682, 2.277], [1.594, 6.443, 2.277], [-4.783, 2.761, 2.917], [-3.188, 5.522, 2.917], [-1.594, 2.761, 2.917], [0.0, 5.522, 2.917], [0.0, 0.0, 2.917], [1.594, 2.761, 2.917], [3.188, 5.522, 2.917], [-4.779, 2.764, 4.858], [-3.195, 5.529, 4.855], [-1.593, 2.76, 4.863], [0.003, 5.524, 4.864], [-0.004, 0.006, 4.862], [1.6, 2.766, 4.859], [3.192, 5.524, 4.86], [-6.374, 3.685, 5.506], [3.188, 3.688, 5.536], [-3.187, 3.692, 5.509], [-1.604, 6.443, 5.499], [-1.6, 0.92, 5.528], [0.005, 3.676, 5.507], [1.603, 6.447, 5.514], [-1.61, 6.445, 7.427], [-3.183, 3.701, 7.438], [-6.37, 3.687, 7.436], [0.007, 3.673, 7.442], [1.616, 6.445, 7.452], [3.18, 3.7, 7.481], [-1.61, 0.913, 7.475], [-0.006, 5.531, 8.024], [-1.581, 8.278, 8.075], [-1.605, 2.771, 8.091], [-4.767, 2.782, 8.095], [1.606, 2.753, 8.135], [-3.21, 5.531, 8.156], [3.182, 5.516, 8.196], [0.004, 5.544, 9.926], [-1.59, 8.257, 9.996], [-4.757, 2.744, 10.001], [-1.539, 2.757, 10.017], [1.554, 2.751, 10.07], [-3.186, 5.487, 10.078], [3.167, 5.606, 10.18], [0.007, 3.747, 10.604], [-1.599, 6.416, 10.657], [-1.507, 0.933, 10.666], [1.5, 6.49, 10.669], [-6.351, 3.641, 10.726], [-3.164, 3.668, 10.802], [3.151, 3.665, 10.96], [-1.392, 6.236, 12.194], [-2.461, 3.408, 12.237], [-6.712, 3.496, 12.243], [2.337, 3.524, 12.361], [-0.026, 4.152, 12.626], [0.978, 6.901, 12.655], [-1.057, 1.394, 12.688], [3.172, 6.157, 12.789], [-4.471, 4.187, 12.768], [4.446, 4.243, 12.823], [-1.292, 7.768, 12.99], [1.286, 2.268, 13.007], [-2.265, 4.964, 13.012], [-3.25, 2.121, 13.108], [2.216, 5.037, 13.136], [0.197, 2.596, 14.373], [5.652, 5.356, 14.419], [-3.296, 5.345, 14.418], [1.128, 5.347, 14.429], [-4.285, 2.57, 14.438], [-1.112, 6.133, 14.725], [-6.519, 3.377, 14.736], [-2.071, 3.368, 14.75], [2.418, 3.371, 14.782], [3.365, 6.13, 14.862], [0.142, 4.145, 15.096], [-0.798, 1.394, 15.101], [-4.312, 4.143, 15.1], [4.623, 4.153, 15.112], [1.088, 6.906, 15.119], [-0.908, 4.514, 16.454], [0.044, 7.275, 16.463], [3.566, 4.512, 16.491], [-5.37, 4.512, 16.465], [-1.849, 1.758, 16.479], [5.77, 5.303, 16.803], [0.349, 2.541, 16.798], [-4.121, 2.532, 16.816], [1.3, 5.295, 16.817], [-3.161, 5.295, 16.804], [-0.963, 6.079, 17.142], [-6.381, 3.317, 17.146], [3.515, 6.079, 17.185], [2.551, 3.313, 17.158], [-1.913, 3.322, 17.148], [-2.009, 6.444, 18.504], [0.54, 0.922, 18.507], [2.455, 6.444, 18.516], [1.496, 3.68, 18.51], [-2.965, 3.683, 18.506], [-1.713, 1.708, 18.857], [-0.76, 4.466, 18.848], [-5.226, 4.462, 18.845], [0.193, 7.225, 18.848], [3.705, 4.465, 18.853], [5.909, 5.247, 19.196], [0.486, 2.484, 19.196], [-3.977, 2.487, 19.193], [1.443, 5.246, 19.195], [-3.019, 5.248, 19.187], [4.856, 5.613, 20.554], [-0.562, 2.85, 20.557], [-5.035, 2.85, 20.538], [0.389, 5.611, 20.544], [-4.075, 5.613, 20.53], [-2.813, 3.643, 20.887], [-1.867, 6.395, 20.906], [1.637, 3.625, 20.896], [0.68, 0.865, 20.906], [2.601, 6.399, 20.886], [-1.565, 1.655, 21.241], [-0.616, 4.415, 21.236], [-5.089, 4.417, 21.216], [0.329, 7.176, 21.238], [3.842, 4.414, 21.222]]}, "structure_relaxed_in_r2scan": {"lattice_angstrom": [[6.377, 5.523, 0.0], [-7.971, 2.761, 0.0], [-0.035, 2.032, 36.301]], "species": ["B", "B", "B", "B", "B", "Ti", "Ti", "Ti", "Ti", "Ti", "B", "B", "B", "B", "B", "B", "B", "B", "B", "B", "Ti", "Ti", "Ti", "Ti", "Ti", "N", "B", "B", "B", "B", "N", "N", "N", "N", "N", "Ti", "Ga", "Ga", "Ga", "Ga", "N", "N", "N", "N", "N", "Ga", "Ga", "N", "N", "Ga", "Ga", "Ga", "Ga", "Ga", "Ga", "Ga", "Ga", "N", "N", "N", "N", "N", "N", "N", "Ga", "Ga", "Ga", "Ga", "Ga", "Ga", "Ga", "N", "N", "N", "N", "N", "N", "N", "Ga", "Ga", "Ga", "Ga", "Ga", "Ga", "Ga", "N", "N", "N", "N", "N", "N", "N", "Ga", "Ga", "Ga", "Ga", "Ga", "Ga", "Ga", "N", "N", "N", "N", "N", "N", "N", "Ga", "Ga", "Ga", "Ga", "Ga", "Ga", "Ga", "N", "N", "N", "N", "N", "N", "N", "Ga", "Ga", "Ga", "Ga", "Ga", "Ga", "Ga", "N", "N", "N", "N", "N", "N", "N", "Ga", "Ga", "Ga", "Ga", "Ga", "Ga", "Ga", "N", "N", "N", "N", "N", "N", "N", "B", "B", "B", "B", "Ti", "Ti", "Ti", "N", "Ti", "Ti", "B", "B", "B", "B", "B", "B", "B", "B", "B", "B", "Ti", "Ti", "Ti", "Ti", "Ti", "B", "B", "B", "B", "B", "B", "B", "B", "B", "B", "Ti", "Ti", "Ti", "Ti", "Ti", "B", "B", "B", "B", "B", "B", "B", "B", "B", "B", "Ti", "Ti", "Ti", "Ti", "Ti", "B", "B", "B", "B", "B", "B", "B", "B", "B", "B", "Ti", "Ti", "Ti", "Ti", "Ti", "B", "B", "B", "B", "B"], "cartesian_positions_angstrom": [[-5.114, 5.482, -13.726], [3.832, 5.511, -13.721], [-6.065, 2.714, -13.708], [-1.567, 2.752, -13.693], [-0.653, 5.498, -13.676], [-3.842, 3.527, -13.392], [1.574, 6.291, -13.414], [-2.904, 6.28, -13.33], [0.609, 3.518, -13.394], [-0.328, 0.739, -13.316], [2.821, 4.291, -13.07], [-2.566, 1.557, -13.032], [-6.113, 4.262, -13.013], [-1.662, 4.312, -12.984], [-0.711, 7.049, -12.978], [1.755, 4.704, -11.816], [-3.578, 1.996, -11.712], [-2.728, 4.595, -11.563], [-1.767, 7.396, -11.608], [0.897, 1.846, -11.557], [-4.973, 5.453, -11.426], [-5.803, 2.575, -11.374], [3.97, 5.438, -11.376], [-1.371, 2.683, -11.311], [-0.488, 5.482, -11.154], [-3.601, 3.409, -11.111], [0.788, 3.465, -11.095], [1.882, 6.284, -11.05], [-2.8, 6.182, -10.7], [-0.144, 0.66, -10.705], [-6.731, 3.788, -10.138], [3.863, 3.808, -9.927], [-1.382, 1.096, -10.024], [-0.061, 3.832, -9.934], [0.97, 6.52, -9.906], [1.914, 4.616, -9.672], [-1.571, 0.898, -8.179], [-6.454, 3.756, -8.225], [1.465, 6.577, -8.024], [-0.059, 3.676, -8.033], [3.148, 5.557, -7.548], [1.66, 2.822, -7.54], [-4.832, 2.868, -7.485], [-1.597, 2.714, -7.425], [0.015, -0.057, -7.545], [-3.164, 3.657, -7.908], [-1.535, 6.354, -8.412], [-0.014, 5.512, -7.406], [-3.043, 5.466, -7.381], [3.437, 3.636, -7.957], [-4.809, 2.791, -5.484], [-3.14, 5.524, -5.441], [-1.583, 2.734, -5.464], [-0.014, 5.525, -5.492], [0.006, -0.025, -5.583], [1.609, 2.772, -5.538], [3.177, 5.542, -5.541], [-6.398, 3.699, -4.892], [3.201, 3.693, -4.898], [-3.186, 3.669, -4.867], [-1.577, 6.459, -4.846], [-1.588, 0.892, -4.892], [0.01, 3.674, -4.877], [1.593, 6.461, -4.888], [-6.377, 3.682, -2.917], [3.188, 3.682, -2.917], [-3.188, 3.682, -2.917], [-1.594, 6.443, -2.917], [-1.594, 0.92, -2.917], [0.0, 3.682, -2.917], [1.594, 6.443, -2.917], [-4.783, 2.761, -2.277], [-3.188, 5.522, -2.277], [-1.594, 2.761, -2.277], [0.0, 5.522, -2.277], [0.0, 0.0, -2.277], [1.594, 2.761, -2.277], [3.188, 5.522, -2.277], [-4.783, 2.761, -0.32], [-3.188, 5.522, -0.32], [-1.594, 2.761, -0.32], [0.0, 5.522, -0.32], [0.0, 0.0, -0.32], [1.594, 2.761, -0.32], [3.188, 5.522, -0.32], [-6.377, 3.682, 0.32], [3.188, 3.682, 0.32], [-3.188, 3.682, 0.32], [-1.594, 6.443, 0.32], [-1.594, 0.92, 0.32], [0.0, 3.682, 0.32], [1.594, 6.443, 0.32], [-6.377, 3.682, 2.277], [3.188, 3.682, 2.277], [-3.188, 3.682, 2.277], [-1.594, 6.443, 2.277], [-1.594, 0.92, 2.277], [0.0, 3.682, 2.277], [1.594, 6.443, 2.277], [-4.783, 2.761, 2.917], [-3.188, 5.522, 2.917], [-1.594, 2.761, 2.917], [0.0, 5.522, 2.917], [0.0, 0.0, 2.917], [1.594, 2.761, 2.917], [3.188, 5.522, 2.917], [-4.782, 2.761, 4.869], [-3.2, 5.526, 4.866], [-1.597, 2.758, 4.876], [0.001, 5.522, 4.878], [-0.009, 0.002, 4.874], [1.598, 2.762, 4.87], [3.188, 5.522, 4.872], [-6.377, 3.681, 5.497], [3.185, 3.686, 5.528], [-3.192, 3.691, 5.501], [-1.607, 6.44, 5.49], [-1.604, 0.917, 5.519], [0.003, 3.674, 5.493], [1.602, 6.447, 5.507], [-1.616, 6.438, 7.436], [-3.191, 3.696, 7.45], [-6.374, 3.679, 7.445], [0.001, 3.672, 7.445], [1.612, 6.443, 7.465], [3.175, 3.696, 7.493], [-1.616, 0.911, 7.487], [-0.008, 5.529, 7.999], [-1.589, 8.272, 8.056], [-1.606, 2.77, 8.062], [-4.774, 2.777, 8.091], [1.596, 2.747, 8.115], [-3.213, 5.526, 8.147], [3.176, 5.514, 8.189], [0.001, 5.538, 9.929], [-1.604, 8.252, 9.998], [-4.771, 2.747, 10.031], [-1.542, 2.764, 10.022], [1.531, 2.75, 10.072], [-3.19, 5.486, 10.104], [3.162, 5.608, 10.219], [-0.001, 3.757, 10.58], [-1.593, 6.412, 10.626], [-1.511, 0.945, 10.641], [1.489, 6.488, 10.665], [-6.385, 3.643, 10.7], [-3.169, 3.66, 10.776], [3.132, 3.645, 10.959], [-1.44, 6.264, 12.192], [-2.453, 3.423, 12.25], [-6.736, 3.514, 12.246], [2.295, 3.54, 12.36], [-0.056, 4.141, 12.676], [0.968, 6.903, 12.684], [-1.069, 1.398, 12.73], [3.173, 6.158, 12.773], [-4.465, 4.199, 12.783], [4.424, 4.264, 12.852], [-1.306, 7.775, 12.994], [1.269, 2.27, 13.012], [-2.287, 4.982, 13.019], [-3.263, 2.136, 13.101], [2.205, 5.037, 13.131], [0.19, 2.599, 14.38], [5.648, 5.363, 14.424], [-3.307, 5.353, 14.419], [1.123, 5.352, 14.432], [-4.29, 2.573, 14.443], [-1.124, 6.135, 14.735], [-6.526, 3.379, 14.736], [-2.083, 3.371, 14.766], [2.407, 3.377, 14.781], [3.357, 6.136, 14.852], [0.132, 4.149, 15.096], [-0.804, 1.398, 15.104], [-4.325, 4.148, 15.096], [4.615, 4.157, 15.114], [1.074, 6.912, 15.105], [-0.903, 4.515, 16.457], [0.047, 7.278, 16.463], [3.572, 4.514, 16.492], [-5.365, 4.514, 16.467], [-1.845, 1.756, 16.481], [5.778, 5.302, 16.807], [0.353, 2.539, 16.803], [-4.117, 2.536, 16.819], [1.306, 5.301, 16.819], [-3.153, 5.295, 16.813], [-0.96, 6.079, 17.144], [-6.376, 3.318, 17.147], [3.52, 6.078, 17.183], [2.556, 3.315, 17.159], [-1.911, 3.321, 17.15], [-1.991, 6.441, 18.512], [0.559, 0.919, 18.513], [2.475, 6.439, 18.522], [1.515, 3.677, 18.513], [-2.946, 3.681, 18.511], [-1.696, 1.7, 18.86], [-0.744, 4.463, 18.852], [-5.208, 4.457, 18.848], [0.21, 7.222, 18.846], [3.724, 4.462, 18.858], [5.927, 5.244, 19.198], [0.506, 2.48, 19.199], [-3.961, 2.482, 19.195], [1.461, 5.241, 19.196], [-3.001, 5.243, 19.193], [4.89, 5.604, 20.562], [-0.528, 2.842, 20.561], [-5.005, 2.842, 20.543], [0.419, 5.606, 20.548], [-4.042, 5.604, 20.54], [-2.782, 3.63, 20.889], [-1.838, 6.384, 20.903], [1.667, 3.615, 20.899], [0.709, 0.862, 20.905], [2.622, 6.388, 20.889], [-1.535, 1.646, 21.243], [-0.586, 4.408, 21.233], [-5.058, 4.403, 21.227], [0.355, 7.169, 21.24], [3.874, 4.405, 21.23]]}}, {"contact_face": "(0001)", "contact_strains_percent": [5.4, 5.4], "area_angstrom2": 61.6, "formula": "B56Ga56N62Ti36", "electron_barrier_eV": -0.4, "hole_barrier_eV": 3.56, "interface_energy_J_per_m2": 1.84, "rough_electron_barrier_at_the_opposite_face_eV": 0.89, "k_mesh": [4, 4, 1], "largest_force_eV_per_angstrom": 0.297, "relaxation_settled": true, "thickest_mixed_layer_angstrom": 0.8, "contact_atoms": 92, "contact_atoms_over_3.6_angstrom_from_the_semiconductors": 54, "structure_from_the_learned_potential": {"lattice_angstrom": [[6.377, 5.523, 0.0], [-7.971, 2.761, 0.0], [0.129, -2.953, 36.505]], "species": ["Ti", "Ti", "Ti", "Ti", "Ti", "Ti", "Ti", "B", "B", "B", "B", "B", "B", "B", "B", "B", "B", "B", "B", "B", "B", "Ti", "Ti", "Ti", "Ti", "Ti", "Ti", "Ti", "N", "N", "N", "N", "N", "N", "Ti", "N", "Ga", "Ga", "Ga", "Ga", "Ga", "N", "N", "N", "N", "N", "N", "Ga", "Ga", "Ga", "Ga", "Ga", "Ga", "Ga", "Ga", "Ga", "N", "N", "N", "N", "N", "N", "N", "Ga", "Ga", "Ga", "Ga", "Ga", "Ga", "Ga", "N", "N", "N", "N", "N", "N", "N", "Ga", "Ga", "Ga", "Ga", "Ga", "Ga", "Ga", "N", "N", "N", "N", "N", "N", "N", "Ga", "Ga", "Ga", "Ga", "Ga", "Ga", "Ga", "N", "N", "N", "N", "N", "N", "N", "Ga", "Ga", "Ga", "Ga", "Ga", "Ga", "Ga", "N", "N", "N", "N", "N", "N", "N", "Ga", "Ga", "Ga", "Ga", "Ga", "Ga", "Ga", "N", "N", "N", "N", "N", "N", "N", "Ga", "Ga", "Ga", "Ga", "Ga", "Ga", "Ga", "N", "N", "N", "N", "N", "N", "N", "Ti", "Ti", "Ti", "Ti", "Ti", "Ti", "Ti", "B", "B", "B", "B", "B", "B", "B", "B", "B", "B", "B", "B", "B", "B", "Ti", "Ti", "Ti", "Ti", "Ti", "Ti", "Ti", "B", "B", "B", "B", "B", "B", "B", "B", "B", "B", "B", "B", "B", "B", "Ti", "Ti", "Ti", "Ti", "Ti", "Ti", "Ti", "B", "B", "B", "B", "B", "B", "B", "B", "B", "B", "B", "B", "B", "B"], "cartesian_positions_angstrom": [[3.959, 5.597, -14.45], [-1.497, 6.378, -14.448], [-4.912, 2.051, -14.451], [0.552, 1.261, -14.436], [-1.958, 3.226, -14.449], [1.007, 4.412, -14.436], [-4.46, 5.2, -14.432], [2.147, 5.875, -12.907], [-1.286, 1.518, -12.87], [-0.357, 7.826, -12.876], [4.651, 3.882, -12.883], [-0.818, 4.674, -12.882], [-3.773, 3.487, -12.89], [5.779, 5.32, -12.848], [-0.137, 2.967, -12.828], [-3.102, 1.792, -12.817], [0.34, 6.127, -12.822], [-2.634, 4.912, -12.821], [2.823, 4.152, -12.808], [-5.58, 3.761, -12.81], [1.691, 2.71, -12.774], [0.504, 1.191, -11.364], [-1.486, 6.315, -11.327], [3.865, 5.6, -11.256], [0.962, 4.579, -11.195], [-4.274, 5.185, -11.21], [-4.91, 2.108, -11.156], [-1.899, 3.207, -11.13], [-1.277, 1.337, -9.968], [2.017, 5.933, -10.103], [-3.685, 3.586, -10.092], [-0.294, 8.026, -10.007], [4.554, 3.913, -10.002], [-0.62, 4.354, -10.051], [5.879, 5.223, -9.408], [1.622, 2.765, -7.757], [-0.059, 3.766, -8.282], [1.624, 6.383, -8.253], [-3.273, 3.711, -8.216], [3.345, 3.735, -8.267], [-6.3, 3.59, -8.224], [-4.784, 2.688, -7.503], [3.216, 5.525, -7.481], [-1.631, 2.95, -7.429], [-0.065, 0.01, -7.463], [-3.249, 5.46, -7.382], [0.109, 5.502, -7.408], [-1.572, 6.29, -7.409], [-1.766, 1.2, -7.966], [-4.786, 2.732, -5.541], [-3.279, 5.472, -5.423], [-1.605, 2.824, -5.477], [0.106, 5.48, -5.436], [-0.004, 0.064, -5.446], [1.599, 2.759, -5.623], [3.202, 5.518, -5.512], [-6.36, 3.7, -4.928], [3.145, 3.688, -4.895], [-3.22, 3.658, -4.855], [-1.59, 6.431, -4.997], [-1.603, 0.954, -4.896], [0.031, 3.651, -4.892], [1.633, 6.448, -4.863], [-6.377, 3.682, -2.917], [3.188, 3.682, -2.917], [-3.188, 3.682, -2.917], [-1.594, 6.443, -2.917], [-1.594, 0.92, -2.917], [0.0, 3.682, -2.917], [1.594, 6.443, -2.917], [-4.783, 2.761, -2.277], [-3.188, 5.522, -2.277], [-1.594, 2.761, -2.277], [0.0, 5.522, -2.277], [0.0, 0.0, -2.277], [1.594, 2.761, -2.277], [3.188, 5.522, -2.277], [-4.783, 2.761, -0.32], [-3.188, 5.522, -0.32], [-1.594, 2.761, -0.32], [0.0, 5.522, -0.32], [0.0, 0.0, -0.32], [1.594, 2.761, -0.32], [3.188, 5.522, -0.32], [-6.377, 3.682, 0.32], [3.188, 3.682, 0.32], [-3.188, 3.682, 0.32], [-1.594, 6.443, 0.32], [-1.594, 0.92, 0.32], [0.0, 3.682, 0.32], [1.594, 6.443, 0.32], [-6.377, 3.682, 2.277], [3.188, 3.682, 2.277], [-3.188, 3.682, 2.277], [-1.594, 6.443, 2.277], [-1.594, 0.92, 2.277], [0.0, 3.682, 2.277], [1.594, 6.443, 2.277], [-4.783, 2.761, 2.917], [-3.188, 5.522, 2.917], [-1.594, 2.761, 2.917], [0.0, 5.522, 2.917], [0.0, 0.0, 2.917], [1.594, 2.761, 2.917], [3.188, 5.522, 2.917], [-4.784, 2.764, 4.854], [-3.187, 5.527, 4.854], [-1.592, 2.763, 4.854], [0.0, 5.525, 4.854], [0.001, 0.003, 4.858], [1.596, 2.765, 4.854], [3.189, 5.526, 4.854], [-6.375, 3.686, 5.52], [3.189, 3.684, 5.518], [-3.188, 3.684, 5.511], [-1.593, 6.443, 5.52], [-1.596, 0.924, 5.52], [0.0, 3.684, 5.518], [1.594, 6.446, 5.518], [-3.188, 3.687, 7.432], [1.596, 6.443, 7.445], [0.003, 3.69, 7.445], [3.184, 3.687, 7.445], [-1.587, 6.447, 7.45], [-1.598, 0.919, 7.449], [-6.38, 3.693, 7.449], [-0.0, 0.004, 8.104], [-3.194, 5.518, 8.114], [-4.773, 2.766, 8.112], [-1.6, 2.774, 8.112], [3.181, 5.52, 8.124], [1.592, 2.775, 8.124], [0.009, 5.524, 8.125], [-3.16, 5.527, 10.014], [-4.796, 2.79, 10.012], [-1.607, 2.741, 10.013], [0.001, 0.005, 10.021], [1.6, 2.787, 10.041], [3.17, 5.521, 10.04], [0.017, 5.514, 10.043], [-1.6, 0.916, 10.688], [-1.582, 6.445, 10.688], [-6.38, 3.696, 10.691], [3.188, 3.687, 10.833], [1.597, 6.448, 10.831], [-0.0, 3.686, 10.835], [-3.188, 3.687, 10.913], [1.586, 4.614, 12.511], [-4.284, 2.215, 12.598], [-1.374, 3.491, 12.599], [-3.934, 5.375, 12.6], [-0.968, 6.589, 12.612], [1.153, 1.416, 12.611], [4.574, 5.84, 12.612], [-0.233, 4.878, 14.06], [2.267, 2.909, 14.06], [-2.761, 6.844, 14.06], [-6.142, 2.498, 14.06], [-0.688, 1.743, 14.06], [2.723, 6.059, 14.061], [-5.013, 3.943, 14.067], [3.394, 4.355, 14.072], [0.908, 6.31, 14.072], [-2.073, 5.143, 14.068], [0.456, 3.179, 14.073], [-2.505, 1.997, 14.069], [-0.008, 0.013, 14.078], [-3.197, 3.695, 14.11], [1.586, 4.615, 15.663], [-4.333, 2.242, 15.667], [-3.886, 5.405, 15.667], [-1.37, 3.436, 15.667], [-0.921, 6.584, 15.67], [1.135, 1.458, 15.669], [4.546, 5.802, 15.669], [-3.196, 3.694, 17.27], [-0.69, 1.722, 17.266], [-0.235, 4.879, 17.268], [-6.158, 2.51, 17.268], [2.269, 2.906, 17.267], [2.726, 6.061, 17.267], [-2.74, 6.852, 17.267], [-2.058, 5.142, 17.269], [0.449, 3.168, 17.269], [0.903, 6.324, 17.27], [-5.018, 3.956, 17.269], [3.409, 4.352, 17.269], [-2.511, 1.985, 17.269], [-0.007, 0.012, 17.27], [-1.372, 3.432, 18.866], [1.133, 1.458, 18.865], [1.587, 4.616, 18.865], [-4.334, 2.249, 18.867], [-3.878, 5.404, 18.865], [4.55, 5.799, 18.864], [-0.917, 6.588, 18.866], [-3.196, 3.694, 20.459], [-0.688, 1.72, 20.458], [-0.234, 4.88, 20.46], [-6.155, 2.513, 20.474], [2.27, 2.906, 20.452], [2.726, 6.063, 20.453], [-2.739, 6.851, 20.46], [-2.055, 5.141, 20.469], [0.452, 3.167, 20.467], [0.907, 6.325, 20.47], [-5.016, 3.958, 20.47], [3.409, 4.353, 20.465], [-2.512, 1.984, 20.467], [-0.006, 0.014, 20.468]]}, "structure_relaxed_in_r2scan": {"lattice_angstrom": [[6.377, 5.523, 0.0], [-7.971, 2.761, 0.0], [0.226, -3.025, 36.275]], "species": ["Ti", "Ti", "Ti", "Ti", "Ti", "Ti", "Ti", "B", "B", "B", "B", "B", "B", "B", "B", "B", "B", "B", "B", "B", "B", "Ti", "Ti", "Ti", "Ti", "Ti", "Ti", "Ti", "N", "N", "N", "N", "N", "N", "Ti", "N", "Ga", "Ga", "Ga", "Ga", "Ga", "N", "N", "N", "N", "N", "N", "Ga", "Ga", "Ga", "Ga", "Ga", "Ga", "Ga", "Ga", "Ga", "N", "N", "N", "N", "N", "N", "N", "Ga", "Ga", "Ga", "Ga", "Ga", "Ga", "Ga", "N", "N", "N", "N", "N", "N", "N", "Ga", "Ga", "Ga", "Ga", "Ga", "Ga", "Ga", "N", "N", "N", "N", "N", "N", "N", "Ga", "Ga", "Ga", "Ga", "Ga", "Ga", "Ga", "N", "N", "N", "N", "N", "N", "N", "Ga", "Ga", "Ga", "Ga", "Ga", "Ga", "Ga", "N", "N", "N", "N", "N", "N", "N", "Ga", "Ga", "Ga", "Ga", "Ga", "Ga", "Ga", "N", "N", "N", "N", "N", "N", "N", "Ga", "Ga", "Ga", "Ga", "Ga", "Ga", "Ga", "N", "N", "N", "N", "N", "N", "N", "Ti", "Ti", "Ti", "Ti", "Ti", "Ti", "Ti", "B", "B", "B", "B", "B", "B", "B", "B", "B", "B", "B", "B", "B", "B", "Ti", "Ti", "Ti", "Ti", "Ti", "Ti", "Ti", "B", "B", "B", "B", "B", "B", "B", "B", "B", "B", "B", "B", "B", "B", "Ti", "Ti", "Ti", "Ti", "Ti", "Ti", "Ti", "B", "B", "B", "B", "B", "B", "B", "B", "B", "B", "B", "B", "B", "B"], "cartesian_positions_angstrom": [[3.863, 5.67, -14.342], [-1.591, 6.454, -14.335], [-5.007, 2.136, -14.349], [0.467, 1.344, -14.32], [-2.05, 3.299, -14.337], [0.905, 4.493, -14.324], [-4.552, 5.288, -14.321], [2.049, 5.953, -12.816], [-1.373, 1.583, -12.785], [-0.444, 7.903, -12.785], [4.569, 3.969, -12.793], [-0.915, 4.743, -12.782], [-3.858, 3.568, -12.81], [5.688, 5.396, -12.728], [-0.23, 3.049, -12.717], [-3.197, 1.86, -12.718], [0.242, 6.215, -12.728], [-2.725, 4.99, -12.729], [2.725, 4.239, -12.713], [-5.677, 3.84, -12.717], [1.603, 2.798, -12.664], [0.413, 1.284, -11.281], [-1.572, 6.35, -11.199], [3.754, 5.695, -11.152], [0.867, 4.665, -11.139], [-4.364, 5.286, -11.149], [-4.982, 2.206, -11.074], [-2.033, 3.266, -11.09], [-1.387, 1.367, -9.938], [1.924, 5.991, -10.044], [-3.797, 3.621, -10.045], [-0.344, 8.211, -9.955], [4.361, 3.993, -9.974], [-0.776, 4.447, -9.879], [5.839, 5.257, -9.26], [1.696, 2.726, -7.682], [0.034, 3.626, -8.208], [1.603, 6.325, -8.181], [-3.368, 3.655, -8.173], [3.384, 3.734, -8.219], [-6.338, 3.567, -8.152], [-4.827, 2.631, -7.433], [3.217, 5.524, -7.42], [-1.654, 2.98, -7.384], [-0.122, 0.194, -7.431], [-3.167, 5.432, -7.458], [0.094, 5.416, -7.422], [-1.478, 5.738, -8.46], [-1.8, 1.238, -7.907], [-4.792, 2.733, -5.499], [-3.166, 5.51, -5.535], [-1.599, 2.816, -5.454], [0.011, 5.524, -5.519], [-0.019, 0.008, -5.517], [1.613, 2.756, -5.6], [3.184, 5.508, -5.484], [-6.382, 3.688, -4.889], [3.194, 3.662, -4.886], [-3.212, 3.685, -4.842], [-1.589, 6.45, -4.872], [-1.605, 0.941, -4.86], [0.033, 3.676, -4.868], [1.598, 6.431, -4.842], [-6.377, 3.682, -2.917], [3.188, 3.682, -2.917], [-3.188, 3.682, -2.917], [-1.594, 6.443, -2.917], [-1.594, 0.92, -2.917], [0.0, 3.682, -2.917], [1.594, 6.443, -2.917], [-4.783, 2.761, -2.277], [-3.188, 5.522, -2.277], [-1.594, 2.761, -2.277], [0.0, 5.522, -2.277], [0.0, 0.0, -2.277], [1.594, 2.761, -2.277], [3.188, 5.522, -2.277], [-4.783, 2.761, -0.32], [-3.188, 5.522, -0.32], [-1.594, 2.761, -0.32], [0.0, 5.522, -0.32], [0.0, 0.0, -0.32], [1.594, 2.761, -0.32], [3.188, 5.522, -0.32], [-6.377, 3.682, 0.32], [3.188, 3.682, 0.32], [-3.188, 3.682, 0.32], [-1.594, 6.443, 0.32], [-1.594, 0.92, 0.32], [0.0, 3.682, 0.32], [1.594, 6.443, 0.32], [-6.377, 3.682, 2.277], [3.188, 3.682, 2.277], [-3.188, 3.682, 2.277], [-1.594, 6.443, 2.277], [-1.594, 0.92, 2.277], [0.0, 3.682, 2.277], [1.594, 6.443, 2.277], [-4.783, 2.761, 2.917], [-3.188, 5.522, 2.917], [-1.594, 2.761, 2.917], [0.0, 5.522, 2.917], [0.0, 0.0, 2.917], [1.594, 2.761, 2.917], [3.188, 5.522, 2.917], [-4.786, 2.761, 4.864], [-3.188, 5.525, 4.864], [-1.593, 2.759, 4.864], [-0.0, 5.522, 4.865], [0.0, 0.0, 4.868], [1.595, 2.761, 4.865], [3.188, 5.523, 4.865], [-6.376, 3.683, 5.515], [3.189, 3.682, 5.511], [-3.189, 3.682, 5.503], [-1.594, 6.442, 5.513], [-1.596, 0.92, 5.514], [-0.0, 3.681, 5.51], [1.594, 6.444, 5.512], [-3.19, 3.681, 7.442], [1.596, 6.439, 7.46], [0.003, 3.686, 7.456], [3.183, 3.683, 7.459], [-1.587, 6.445, 7.462], [-1.596, 0.912, 7.464], [-6.383, 3.687, 7.466], [-0.0, -0.001, 8.098], [-3.19, 5.516, 8.093], [-4.777, 2.763, 8.099], [-1.599, 2.765, 8.09], [3.183, 5.517, 8.11], [1.592, 2.769, 8.108], [0.006, 5.52, 8.105], [-3.166, 5.516, 10.024], [-4.791, 2.778, 10.033], [-1.608, 2.744, 10.02], [-0.003, -0.001, 10.061], [1.597, 2.779, 10.064], [3.173, 5.52, 10.067], [0.008, 5.512, 10.061], [-1.602, 0.918, 10.682], [-1.587, 6.436, 10.685], [-6.381, 3.692, 10.685], [3.194, 3.676, 10.786], [1.592, 6.444, 10.788], [-0.009, 3.681, 10.784], [-3.185, 3.68, 10.854], [1.603, 4.64, 12.55], [-4.287, 2.224, 12.642], [-1.369, 3.475, 12.623], [-3.931, 5.39, 12.626], [-0.964, 6.605, 12.643], [1.164, 1.414, 12.639], [4.572, 5.856, 12.647], [-0.226, 4.889, 14.045], [2.275, 2.922, 14.049], [-2.754, 6.856, 14.049], [-6.132, 2.506, 14.057], [-0.675, 1.753, 14.058], [2.729, 6.071, 14.058], [-5.009, 3.946, 14.06], [3.398, 4.36, 14.063], [0.908, 6.319, 14.065], [-2.074, 5.149, 14.055], [0.462, 3.185, 14.061], [-2.501, 2.004, 14.068], [-0.006, 0.021, 14.078], [-3.188, 3.705, 14.098], [1.593, 4.623, 15.626], [-4.33, 2.248, 15.637], [-3.881, 5.417, 15.635], [-1.362, 3.445, 15.634], [-0.916, 6.59, 15.631], [1.138, 1.473, 15.63], [4.549, 5.808, 15.633], [-3.187, 3.705, 17.211], [-0.684, 1.731, 17.21], [-0.226, 4.888, 17.208], [-6.15, 2.521, 17.211], [2.275, 2.916, 17.207], [2.733, 6.07, 17.211], [-2.732, 6.859, 17.209], [-2.057, 5.148, 17.215], [0.449, 3.177, 17.211], [0.905, 6.332, 17.213], [-5.017, 3.964, 17.215], [3.41, 4.359, 17.21], [-2.51, 1.994, 17.216], [-0.006, 0.019, 17.213], [-1.37, 3.441, 18.785], [1.134, 1.467, 18.786], [1.591, 4.623, 18.786], [-4.332, 2.258, 18.785], [-3.876, 5.412, 18.787], [4.553, 5.805, 18.784], [-0.913, 6.598, 18.788], [-3.188, 3.704, 20.357], [-0.682, 1.73, 20.357], [-0.225, 4.889, 20.359], [-6.146, 2.523, 20.366], [2.279, 2.914, 20.355], [2.734, 6.073, 20.358], [-2.729, 6.859, 20.358], [-2.057, 5.148, 20.368], [0.449, 3.176, 20.37], [0.907, 6.332, 20.37], [-5.017, 3.965, 20.368], [3.41, 4.359, 20.368], [-2.515, 1.994, 20.366], [-0.006, 0.019, 20.367]]}}], "notes_on_the_results": {"notes": ["in cells 1, 2 and 3 the two interfaces together hold much more N than the semiconductor's formula gives, as the search could add and remove atoms; a real contact with less N to draw on could have another barrier", "at electron barriers under 0.29 eV the Fermi level is inside r²SCAN's own conduction band, whose electrons may hold the barrier up", "the search could add or remove atoms at the chemical potentials given, as if from a reservoir, and the interface energy includes what that gained; had the two crystals been their only source, with pure elements left over, the same cells would give 3.94 J/m², or less if those elements reacted in turn"]}, "run_times": ["structure search with the learned potential PET-MAD, 4 runs (91 to 223 atoms): 438 to 953 s each on 16 vCPUs (AMD EPYC, Intel Xeon).", "r²SCAN relaxation in our DFT code, 3 runs (91 to 223 atoms): 92 to 509 s each on 16 vCPUs (Intel Xeon).", "r²SCAN single point in our DFT code (91 atoms): 337 s on 16 vCPUs (Intel Xeon).", "r²SCAN single point in our DFT code, 2 runs (210 to 223 atoms): 267 to 458 s each on 16 vCPUs (Intel Xeon)."]}